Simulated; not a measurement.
{"series": "Knocking atoms off bare Ge(100), with buckled dimers (p(2×2)), then modified (added Br: 8 in the cell, or 6.3 per nm²), along the normal", "what_changes": "the kicked atoms", "about": "These values are gathered from the members' own records, and the series may have further members that aren't given here. A pair of members is compared in the methods that have both. The methods disagree on it if two put it in opposite orders, each by more than any stated margin, and it's otherwise too close to tell if one is within that margin. Signs are counted likewise. A percentage is null where the mean size is within the margin. Agreement between methods doesn't show that they're right.", "quantities": [{"quantity": "the least kick that takes it off, in eV", "methods_and_checks": ["Molecular dynamics in r²SCAN in VASP, on few k-points, with each threshold found to within 3%. Where surfaces are compared, each has one site, chosen for its few bonds to the host, and beside a foreign atom if any is. It needn't be the easiest site. A group's atoms all get the same velocity, and the threshold for a recoil of just one of them could be quite different. A sample was searched again in other functionals. Three thresholds in r²SCAN were checked against electron-beam damage. A threshold's largest part is the energy to free an atom, which was checked by 24 elements' cohesive energies, without zero-point or spin–orbit terms. In r²SCAN those are a mean of 0.36 eV (6%) off, and the differences between elements 0.51 eV (25%), of which 94% have the right sign. The three thresholds meet the marks that were set beforehand, but those differences miss theirs, of 20%, so a comparison between elemental solids is rough."], "members": [{"member": "Br from atom 72, with 1 bond to Ge", "r²SCAN": 3.75}, {"member": "GeBr from atom 64, with 3 bonds to Ge", "r²SCAN": 6.84}]}, {"quantity": "the frozen removal energy, in eV", "methods_and_checks": ["In VASP, on few k-points. The energy to take the kicked atoms far away with every atom frozen, theirs and the slab's, as single points on the r²SCAN structure. The slab and the free atoms are each neutral, and each the lowest that a few starting spins led to. The other methods start from r²SCAN's electronic states, and only rVV10 has long-range dispersion. Nothing relaxes, so it's more than a desorption energy. It can't be measured."], "members": [{"member": "Br from atom 72, with 1 bond to Ge", "r²SCAN": 3.14, "r²SCAN+rVV10": 3.29, "PBEsol": 3.33, "RPBE": 2.73, "HSE06": 3.06}, {"member": "GeBr from atom 64, with 3 bonds to Ge", "r²SCAN": 4.79, "r²SCAN+rVV10": 5.1, "PBEsol": 4.67, "RPBE": 3.62, "HSE06": 4.83}], "agreement": {"margin": 0.1, "all methods": {"on_each_member's_sign": {"agree": 2, "disagree": 0}, "on_each_pair's_order": {"agree": 1, "disagree": 0}}, "r²SCAN+rVV10 against r²SCAN": {"on_each_member's_sign": {"agree": 2, "disagree": 0}, "on_each_pair's_order": {"agree": 1, "disagree": 0}, "mean_difference": 0.23, "mean_absolute_difference_as_percent_of_the_mean_size": 5.8, "mean_absolute_difference_in_changes_between_members_as_percent_of_their_mean_size": 9.7}, "PBEsol against r²SCAN": {"on_each_member's_sign": {"agree": 2, "disagree": 0}, "on_each_pair's_order": {"agree": 1, "disagree": 0}, "mean_difference": 0.035, "mean_absolute_difference_as_percent_of_the_mean_size": 3.9, "mean_absolute_difference_in_changes_between_members_as_percent_of_their_mean_size": 18.8}, "RPBE against r²SCAN": {"on_each_member's_sign": {"agree": 2, "disagree": 0}, "on_each_pair's_order": {"agree": 1, "disagree": 0}, "mean_difference": -0.79, "mean_absolute_difference_as_percent_of_the_mean_size": 19.9, "mean_absolute_difference_in_changes_between_members_as_percent_of_their_mean_size": 46.1}, "HSE06 against r²SCAN": {"on_each_member's_sign": {"agree": 2, "disagree": 0}, "on_each_pair's_order": {"agree": 1, "disagree": 0}, "mean_difference": -0.02, "mean_absolute_difference_as_percent_of_the_mean_size": 1.5, "mean_absolute_difference_in_changes_between_members_as_percent_of_their_mean_size": 7.3}}}]}